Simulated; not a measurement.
{"formula": "ZnInGaO4", "crystal": "ordered InGaZnO4", "space_group": "R3m", "property": "how much a point defect lowers the lattice thermal conductivity", "of": {"defect": "B on Zn's site", "site": "3a (0, 0, -0.0004)", "charge": 1, "unpaired_electrons": 0, "guest's_distance_from_that_site_in_r²SCAN_Å": 0.07, "masses_amu": {"B": 10.8, "Zn": 65.4}, "1e20_per_cm3_as_percent_of_the_atoms": 0.12}, "series": ["Defects on Zn's site in ordered InGaZnO4, at a charge of +1, as scatterers of heat", "B on Zn's site in ordered InGaZnO4, at each charge, as a scatterer of heat", "B on Zn's site in different crystals, at a charge of +1, as a scatterer of heat"], "method": {"programs": "VASP 6.6.1 for the forces, phono3py 4.13 for three-phonon scattering and the Boltzmann equation, FourPhonon 1.3 for four-phonon scattering, and our own scripts for the sum over the three lowest branches, isotope scattering (by Tamura's formula), relaxations, force constants and T-matrix", "steps": ["The defect's spin and starting structure were taken from a separate search of ours in VASP, among several structures. By that search's energies in r²SCAN, set against HSE06's band edges, this is its stable charge for Fermi levels from 0 to 3 eV above the valence-band top, in a gap of 3.03 eV.", "It was relaxed in r²SCAN in supercells of 63 and 175 sites, and from r²SCAN's structure in HSE06 and in PBEsol in 63, each at that method's own lattice constants, in a uniform background charge. Its distances and stretching constants are given for the large supercell in r²SCAN, and for the small one in the other two.", "In each of those, force constants were calculated for the guest and its first neighbours, and for any far-moved or spin-bearing atoms and their neighbours, by moves of ±0.02 Å, with symmetry used for equivalent atoms. HSE06 and PBEsol take the change from the small supercell to the large one from r²SCAN. Further out, to about 9 Å, the change in the force constants comes from the defect's strain and the pure crystal's third-order constants.", "Each phonon's rate of scattering is the T-matrix's, which holds to all orders for one defect in an endless crystal (after Mingo and others, 2010). It's averaged over the defect's orientations, multiplied by the concentration, and added to the phonon's other rates. A rate that is given for a frequency is a weighted mean over the phonons within about 12% of it, each scaled to it as the fourth power (or within about 20% and as the square, for the pure crystal's). So near a sharp resonance it can be far from the rate at that very frequency. Mass and bonds interfere, so their separate parts don't add up to the whole. A resonance here is a frequency at which one scattering channel's phase shift rises through an odd multiple of π/2, where that channel scatters as strongly as it can. It may be sharp or very broad, and is counted only if the shift goes on by at least 0.1π before it falls back. The shifts are found with the crystal's spectrum smoothed over about 0.2% of its highest frequency, so a resonance that needs a sharper feature of that spectrum, such as a flat band's edge, isn't counted. In 200 tests on coarser grids of frequencies and wavevectors, 96% gave the same result within 3%. In the others the lowest resonance moved by up to 60%, or was found on only one grid.", "The pure crystal was relaxed in each method, at 0 K and with no thermal expansion. HSE06's was relaxed in r²SCAN with the hybrid's change in the forces and stress added, as found in a supercell of 63 atoms.", "Its harmonic force constants come from moving each atom by ±0.02 Å, in r²SCAN in a supercell of 224 atoms. HSE06's and PBEsol's are those, plus the method's own difference from r²SCAN in 63 atoms. Each supercell has one k-point, away from Γ, and a cutoff of 420 eV. The dipoles' long-range part has VASP's Born charges in PBEsol, and the electronic permittivity in r²SCAN from our DFT code. It's multiplied by 1.07 in HSE06 and 0.89 in PBEsol, as fitted to their distant force constants.", "Its third- and fourth-order constants were fitted to the forces in small, randomly shaken supercells, in r²SCAN and in PBEsol. HSE06 has no fit of its own. It takes r²SCAN's, with the third order multiplied by 0.97, the ratio of the two methods' cubic forces in one shaken supercell.", "The conductivity is the lattice's alone, with three-phonon, four-phonon and natural isotope scattering, and is a mean over directions unless one is named. Relaxation times were summed over a mesh of 4,761 wavevectors, except in the three lowest branches, which our own script summed over 6,000 distinct ones that crowd towards Γ. There the three- and four-phonon rates are interpolated, with the three-phonon ones near Γ calculated on meshes two and four times as fine. For longer waves than were calculated, both are taken to fall as the square of the frequency. What the full solution of the Boltzmann equation adds to the relaxation times' result was taken from a mesh of 729 wavevectors, and the tunnelling between branches was added."], "known_error": "This method missed our pass mark against measurements at 300 K. For 11 impurities that give few free carriers, r²SCAN's added thermal resistivity is typically off by a factor of 1.6, either way, where the mark was 1.5. The worst three are off by 2.5 to 3, and the conductivity itself typically by 22%. Of 21 pairs of their samples that differ clearly, 15 are in the right order. A twelfth impurity gave no result. No oxide is in that check. It's much worse for dopants that give free carriers. For five in Si, 3C-SiC and GaN, the measured added resistivity is typically four times r²SCAN's, and can be far more, probably because the carriers' own scattering is left out. So these values aren't those of a crystal with that many free carriers. The change in the force constants is cut off beyond the nearest atoms, in every method alike. Against r²SCAN's own forces for a frozen sound wave, on ten dopants, that put the bonds' part of the scattering off by about 10% in the middle of the acoustic band, and by a typical factor of 1.5 (2.7 at worst) at the lowest frequencies tested, either way. Against published calculations of 12 defects, r²SCAN's added resistivity is within 40% for nine. For three shallow dopants it's about two to four times smaller than theirs, which we haven't explained."}, "results": {"r²SCAN": {"mean_conductivity_at_300_K_without_free_carriers_W_per_m_K": {"pure": 24.6, "1e17 per cm³": 24.6, "1e18 per cm³": 24.5, "1e19 per cm³": 23.8, "1e20 per cm³": 19.7, "1e21 per cm³": 11.7}, "defects_per_cm3_that_lower_it_by": {"a tenth": 3.6e+19, "half": 8.3e+20}, "with_1e20_defects_per_cm3": {"fall_at_300_K_percent": 20, "added_thermal_resistivity_at_300_K_m_K_per_kW": 10, "conductivity_at_300_K_with_part_of_the_scattering_W_per_m_K": {"the change of mass alone": 23.1, "the change of the bonds alone": 20.0}, "other_conductivities_W_per_m_K": {"across c, at 300 K": {"pure": 27.8, "with_defects": 21.8}, "along c, at 300 K": {"pure": 18.2, "with_defects": 15.4}, "at 200 K": {"pure": 43.5, "with_defects": 31.4}, "at 400 K": {"pure": 17.2, "with_defects": 14.5}, "at 600 K": {"pure": 10.6, "with_defects": 9.47}, "with boundaries that limit free paths to 20 nm, at 300 K": {"pure": 5.76, "with_defects": 4.69}, "with boundaries that limit free paths to 100 nm, at 300 K": {"pure": 10.4, "with_defects": 7.77}, "with boundaries that limit free paths to 1000 nm, at 300 K": {"pure": 17.0, "with_defects": 12.6}}, "below_which_half_of_the_heat_is_carried_by_relaxation_times_at_300_K": {"frequency_THz": {"pure": 1.7}, "free_path_nm": {"pure": 180}}, "mean_scattering_rates_of_phonons_at_300_K_per_ns": {"0.5 THz": {"by_the_defects": 0.024, "by_their_mass_alone": 0.0036, "by_their_bonds_alone": 0.021, "in_the_pure_crystal": 1.8}, "1 THz": {"by_the_defects": 0.54, "by_their_mass_alone": 0.06, "by_their_bonds_alone": 0.49, "in_the_pure_crystal": 8.0}, "1.5 THz": {"by_the_defects": 4.6, "by_their_mass_alone": 0.32, "by_their_bonds_alone": 4.3, "in_the_pure_crystal": 21}, "2 THz": {"by_the_defects": 36, "by_their_mass_alone": 1.0, "by_their_bonds_alone": 36, "in_the_pure_crystal": 37}, "3 THz": {"by_the_defects": 79, "by_their_mass_alone": 9.6, "by_their_bonds_alone": 78, "in_the_pure_crystal": 130}, "4 THz": {"by_the_defects": 100, "by_their_mass_alone": 25, "by_their_bonds_alone": 94, "in_the_pure_crystal": 170}}}, "lowest_resonance": {"frequency_THz": 2.5}, "the_guest's_neighbours": [{"to": "1 O", "stretching_constant_eV_per_Å2": 3.9}, {"to": "3 O", "distance_Å": 1.55, "stretching_constant_eV_per_Å2": 2.8}, {"to": "1 O", "distance_Å": 2.81, "stretching_constant_eV_per_Å2": -0.6}], "Zn's_neighbours_in_the_pure_crystal": [{"to": "1 O", "distance_Å": 1.97, "stretching_constant_eV_per_Å2": 5.5}, {"to": "3 O", "distance_Å": 2.0, "stretching_constant_eV_per_Å2": 4.9}, {"to": "1 O", "distance_Å": 2.52, "stretching_constant_eV_per_Å2": -0.7}], "principal_stiffnesses_against_moving_that_atom_alone_eV_per_Å2": {"B": [19.0, 19.0, 20.3], "Zn in the pure crystal": [10.4, 10.4, 11.0]}}, "HSE06": {"mean_conductivity_at_300_K_without_free_carriers_W_per_m_K": {"pure": 25.5, "1e17 per cm³": 25.5, "1e18 per cm³": 25.3, "1e19 per cm³": 24.2, "1e20 per cm³": 19.2, "1e21 per cm³": 11.0}, "defects_per_cm3_that_lower_it_by": {"a tenth": 2.4e+19, "half": 5.9e+20}, "with_1e20_defects_per_cm3": {"fall_at_300_K_percent": 25, "added_thermal_resistivity_at_300_K_m_K_per_kW": 13, "conductivity_at_300_K_with_part_of_the_scattering_W_per_m_K": {"the change of mass alone": 24.0, "the change of the bonds alone": 19.4}, "other_conductivities_W_per_m_K": {"across c, at 300 K": {"pure": 28.7, "with_defects": 21.3}, "along c, at 300 K": {"pure": 19.1, "with_defects": 14.9}, "at 200 K": {"pure": 44.8, "with_defects": 29.8}, "at 400 K": {"pure": 17.8, "with_defects": 14.2}, "at 600 K": {"pure": 11.0, "with_defects": 9.44}, "with boundaries that limit free paths to 20 nm, at 300 K": {"pure": 5.88, "with_defects": 4.7}, "with boundaries that limit free paths to 100 nm, at 300 K": {"pure": 10.7, "with_defects": 7.59}, "with boundaries that limit free paths to 1000 nm, at 300 K": {"pure": 17.4, "with_defects": 12.0}}, "below_which_half_of_the_heat_is_carried_by_relaxation_times_at_300_K": {"frequency_THz": {"pure": 1.7}, "free_path_nm": {"pure": 180}}, "mean_scattering_rates_of_phonons_at_300_K_per_ns": {"0.5 THz": {"by_the_defects": 0.041, "by_their_mass_alone": 0.0034, "by_their_bonds_alone": 0.037, "in_the_pure_crystal": 1.7}, "1 THz": {"by_the_defects": 1.0, "by_their_mass_alone": 0.055, "by_their_bonds_alone": 0.96, "in_the_pure_crystal": 8.2}, "1.5 THz": {"by_the_defects": 10, "by_their_mass_alone": 0.29, "by_their_bonds_alone": 9.8, "in_the_pure_crystal": 20}, "2 THz": {"by_the_defects": 110, "by_their_mass_alone": 0.91, "by_their_bonds_alone": 110, "in_the_pure_crystal": 35}, "3 THz": {"by_the_defects": 77, "by_their_mass_alone": 7.9, "by_their_bonds_alone": 76, "in_the_pure_crystal": 120}, "4 THz": {"by_the_defects": 99, "by_their_mass_alone": 24, "by_their_bonds_alone": 92, "in_the_pure_crystal": 170}}}, "the_guest's_neighbours": [{"to": "2 O"}, {"to": "2 O"}, {"to": "1 O", "distance_Å": 2.81, "stretching_constant_eV_per_Å2": -0.7}], "Zn's_neighbours_in_the_pure_crystal": [{"to": "1 O", "distance_Å": 1.98, "stretching_constant_eV_per_Å2": 5.2}, {"to": "3 O", "distance_Å": 2.0, "stretching_constant_eV_per_Å2": 4.9}, {"to": "1 O", "distance_Å": 2.54, "stretching_constant_eV_per_Å2": -0.8}], "principal_stiffnesses_against_moving_that_atom_alone_eV_per_Å2": {"B": [20.3, 20.7, 20.7], "Zn in the pure crystal": [10.7, 10.7, 10.9]}}, "PBEsol": {"mean_conductivity_at_300_K_without_free_carriers_W_per_m_K": {"pure": 23.3, "1e17 per cm³": 23.3, "1e18 per cm³": 23.2, "1e19 per cm³": 22.6, "1e20 per cm³": 18.7, "1e21 per cm³": 11.1}, "defects_per_cm3_that_lower_it_by": {"a tenth": 3.7e+19, "half": 8.5e+20}, "with_1e20_defects_per_cm3": {"fall_at_300_K_percent": 20, "added_thermal_resistivity_at_300_K_m_K_per_kW": 11, "conductivity_at_300_K_with_part_of_the_scattering_W_per_m_K": {"the change of mass alone": 22.0, "the change of the bonds alone": 19.0}, "other_conductivities_W_per_m_K": {"across c, at 300 K": {"pure": 26.2, "with_defects": 20.7}, "along c, at 300 K": {"pure": 17.5, "with_defects": 14.8}, "at 200 K": {"pure": 41.0, "with_defects": 29.7}, "at 400 K": {"pure": 16.3, "with_defects": 13.8}, "at 600 K": {"pure": 10.2, "with_defects": 9.11}, "with boundaries that limit free paths to 20 nm, at 300 K": {"pure": 5.48, "with_defects": 4.48}, "with boundaries that limit free paths to 100 nm, at 300 K": {"pure": 9.81, "with_defects": 7.4}, "with boundaries that limit free paths to 1000 nm, at 300 K": {"pure": 16.0, "with_defects": 12.0}}, "below_which_half_of_the_heat_is_carried_by_relaxation_times_at_300_K": {"frequency_THz": {"pure": 1.6}, "free_path_nm": {"pure": 190}}, "mean_scattering_rates_of_phonons_at_300_K_per_ns": {"0.5 THz": {"by_the_defects": 0.029, "by_their_mass_alone": 0.004, "by_their_bonds_alone": 0.025, "in_the_pure_crystal": 1.9}, "1 THz": {"by_the_defects": 0.64, "by_their_mass_alone": 0.065, "by_their_bonds_alone": 0.58, "in_the_pure_crystal": 8.4}, "1.5 THz": {"by_the_defects": 5.4, "by_their_mass_alone": 0.35, "by_their_bonds_alone": 5.1, "in_the_pure_crystal": 22}, "2 THz": {"by_the_defects": 45, "by_their_mass_alone": 1.2, "by_their_bonds_alone": 46, "in_the_pure_crystal": 40}, "3 THz": {"by_the_defects": 71, "by_their_mass_alone": 11, "by_their_bonds_alone": 70, "in_the_pure_crystal": 120}, "4 THz": {"by_the_defects": 98, "by_their_mass_alone": 25, "by_their_bonds_alone": 92, "in_the_pure_crystal": 190}}}, "lowest_resonance": {"frequency_THz": 2.4}, "the_guest's_neighbours": [{"to": "4 O", "distance_Å": 1.55}, {"to": "1 O", "distance_Å": 2.83}], "Zn's_neighbours_in_the_pure_crystal": [{"to": "1 O", "distance_Å": 1.97, "stretching_constant_eV_per_Å2": 5.4}, {"to": "3 O", "distance_Å": 2.0, "stretching_constant_eV_per_Å2": 4.7}, {"to": "1 O", "distance_Å": 2.52, "stretching_constant_eV_per_Å2": -0.7}], "principal_stiffnesses_against_moving_that_atom_alone_eV_per_Å2": {"B": [18.7, 18.8, 20.1], "Zn in the pure crystal": [10.0, 10.0, 10.5]}}}, "structure": {"host": {"cell_in_Å": {"r²SCAN": {"a": 3.317, "c": 25.809}, "HSE06": {"a": 3.313, "c": 25.837}, "PBEsol": {"a": 3.317, "c": 25.791}}, "sites_in_r²SCAN": [["Zn", "3a", 0.0, 0.0, -0.0004], ["In", "3a", 0.0, 0.0, 0.2153], ["Ga", "3a", 0.0, 0.0, 0.4313], ["O", "3a", 0.0, 0.0, 0.0973], ["O", "3a", 0.0, 0.0, 0.3548], ["O", "3a", 0.0, 0.0, 0.507], ["O", "3a", 0.0, 0.0, 0.9232]], "starting_structure": "a calculated one from the Materials Project"}, "the_guest's_place_in_r²SCAN_as_fractions_of_the_cell": [0.0, 0.0, 0.997], "nearby_atoms_in_r²SCAN_in_Å_from_the_guest_with_x_along_a_and_y_in_the_plane_of_a_and_b": [["B", 0.0, 0.0, 0.0], ["O", 0.0, 0.0, -1.54], ["O", -1.27, -0.73, 0.51], ["O", 0.0, 1.47, 0.51], ["O", 1.27, -0.73, 0.51], ["O", 0.0, 0.0, 2.81], ["Zn", 1.61, -2.8, 0.09], ["Zn", 1.62, 2.79, 0.09], ["Zn", -1.62, 2.79, 0.09], ["Zn", 3.23, 0.01, 0.09], ["Zn", -3.23, 0.01, 0.09], ["Zn", -1.61, -2.8, 0.09], ["Ga", -1.61, -0.93, 2.65], ["Ga", 0.0, 1.86, 2.65], ["Ga", 1.61, -0.93, 2.65], ["In", -1.66, -0.96, -2.88], ["In", 0.0, 1.92, -2.88], ["In", 1.66, -0.96, -2.88]]}, "notes": {"on all the methods": ["These values are for this defect alone, spread at random, with no clusters or precipitates. The higher concentrations may be far more than the crystal can dissolve.", "A charged defect comes with free carriers or with other defects that balance its charge, and their own scattering is left out, as is any heat that carriers conduct. For a shallow dopant, the free carriers can scatter more than the dopant does.", "The charge's pull on the ions is included only within the supercell. In 16 tests in r²SCAN, carrying it on to 11 Å by Coulomb's law typically raised the added resistivity by about 10% (from −4 to +21%), so it's probably a little low here, unless other charges screen that pull. The rates at the lowest frequencies typically rose by half, and at most nearly threefold, while some others fell. In 56 more tests it moved the lowest resonance by over 10% in about a tenth, and at most by a factor of two.", "In r²SCAN the defect has less symmetry in the small supercell than in the large one. So where HSE06 and PBEsol split neighbours or stiffnesses that are alike in r²SCAN, that's probably their small supercell's doing.", "Spin–orbit coupling is left out.", "In r²SCAN, the added resistivity at 1e20 per cm³ changes by 0.18% without the finest mesh of wavevectors, by relaxation times.", "The real material's atoms are disordered, which scatters phonons strongly. This ordered model conducts much better, so a defect lowers its conductivity by a larger share.", "The pure crystal's own force constants and scattering rates were calculated once beforehand, in 1,491 core-hours, which the runs below leave out.", "VASP prints its BRMIX warning once in a charged cell's first, rough run, since that starts from neutral atoms' density. That one is harmless."]}, "run_times": ["r²SCAN relaxation in VASP, 2 runs (63 atoms): 184 to 1,517 s each on 16 vCPUs (AMD EPYC).", "r²SCAN force constants in VASP, 3 runs (63 atoms): 1,671 to 3,993 s each on 16 vCPUs (AMD EPYC, Intel Xeon).", "the change in the force constants, and the supercell's stability, 4 runs: 1 to 2 s each on 4 vCPUs (AMD EPYC, Intel Xeon).", "r²SCAN relaxation in VASP, 2 runs (175 atoms): 1,061 to 2,591 s each on 32 vCPUs (AMD EPYC).", "r²SCAN force constants in VASP, 7 runs (175 atoms): 1,836 to 4,610 s each on 32 vCPUs (AMD EPYC, Intel Xeon).", "the T-matrix, and the Boltzmann equation in phono3py, 3 runs: 185 to 371 s each on 16 vCPUs (AMD EPYC).", "the scattering's phase shifts, for any resonances, 3 runs: 68 to 85 s each on 16 vCPUs (AMD EPYC).", "HSE06 relaxation in VASP, 2 runs (63 atoms): 494 to 1,878 s each on 16 vCPUs (AMD EPYC, Intel Xeon).", "HSE06 force constants in VASP, 12 runs (63 atoms): 1,634 to 4,405 s each on 16 vCPUs (AMD EPYC, Intel Xeon).", "PBEsol relaxation in VASP (63 atoms): 213 s on 16 vCPUs (AMD EPYC).", "PBEsol force constants in VASP (63 atoms): 3,717 s on 16 vCPUs (Intel Xeon)."]}